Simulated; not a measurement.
{"material": "ZrO2 with C on 1.56% of the anion sites and compensating vacancies on 1.56% of the O sites, stress-free", "series": ["Fluorite oxides with 1 C on anion sites and 1 anion vacancy, in a cell of 32 formula units, stress-free: the host changes", "ZrO2 with n C on anion sites and n anion vacancies, in a cell of 32 formula units, stress-free: the number n changes"], "method": "Plane-wave PAW DFT in our DFT code, with static nuclei, in a neutral periodic cell of 32 formula units, Zr32CO62. Structures were searched with the learned potential PET-MAD, which also proposed the steps, and relaxed on r²SCAN+rVV10's forces at the k-point (¼, ¼, ¼). Values in r²SCAN, PBEsol and LDA are each relaxed again in that functional, on its own lattice, and HSE06's are single points on the r²SCAN+rVV10 structures. Energies, gaps and charges are taken on four k-points that include Γ, after a search for lower electronic states, which also tries spin in the main method, and in the others if the gap is narrow. A gap is between the last filled and the first empty level there, a defect's included. The smooth cutoff is centred at 570 eV, or 510 eV in HSE06. The cell's edges are free and its angles held. The polar phase's long axis is a, its polar and spacer layers alternate along b, and its polar axis is c. Space groups are those of the pure oxides. The starting state was tested for a plateau by relaxing its atoms further, towards 0.001 eV/Å, and then its cell if they moved, and any fall of over 0.5 meV per formula unit was kept. The reversed states and any minimum on a route weren't tested so. Coordinations are Hoppe's effective ones, with their weighted bond lengths. The dopants' and vacancies' sites aren't searched again in the reversed state, so it can differ in energy. Uniform reversal is a climbing elastic band on which the rows of anions along c are held in step, as is the ions' net shift along a and b. The atoms are otherwise free. A barrier is its top over the starting state. That top wasn't tested for a second unstable direction, so a lower way may lie beside it. The polarisation is half the charge that a reversal moves along c, by Berry phases. Those phases, and the images' and the reversed state's energies, are at (¼, ¼, ¼). The steepest slope is the field along c at which the band's own path would run downhill throughout. Nothing is relaxed in a field, so it only estimates the intrinsic coercive field. Real films switch by nuclei and moving walls, at lower fields. The free path holds no atoms, and its barrier depends on the cell's size. It was searched with PET-MAD, on which its way between the saddles rests. The other methods have only the saddle that is highest in the main one.", "known_errors": ["The checks against measurements give mean differences, for r²SCAN+rVV10 unless another method is named. Our marks were set beforehand. A value's is in brackets, and changes between compositions or stresses have to be within 50% of their size, with 80% going the right way.", "The polarisation by the tetragonal route, against spontaneous ones inferred from Y-doped HfO2 films: 12% off on 3 values (mark 20%). This met our marks.", "That polarisation, against √3 times the remanent one of (111) HfO2 films with Ce, Y or Zr: 2.1 times as large on 5 values (mark 20%); the changes are 46% off; 2 of 2 go the right way. This missed our marks. A remanent value counts only the part of a film that is polar and switches.", "The steepest slope of a uniform reversal's energy against its polarisation, on the route where it's least, against the coercive fields along c of (111) HfO2 films with Ce, Y or Zr: 7.7 times as large on 5 values (mark 50%). This missed our marks. Films switch by nuclei and moving walls.", "Barriers have no measured values. Other dopants weren't checked, nor the effects of vacancies or strain.", "VASP's r²SCAN+rVV10 differs by 4% on 22 barriers (of 74 meV per formula unit on average).", "In undoped crystals, on 24 barriers (of 106 meV per formula unit on average), the differences from the RPA are 5% for r²SCAN+rVV10, 7% for r²SCAN, 5% for PBEsol, 9% for LDA and 12% for HSE06.", "The free path is searched twice, the second time harder, and the lower sound one is kept. ", "Our DFT code warns that the Berry phases' mesh is coarse, but 2×2×4 k-points changed 15 polarisations by 0.3% at most.", "Another quasi-random arrangement of the dopants changed 48 uniform barriers by 11% on average, and 37 meV per formula unit at most."], "starting_state": {"r²SCAN+rVV10": {"a_b_c_A": [5.248, 5.083, 5.105], "volume_per_cation_site_A3": 34.05, "by_element": {"Zr": {"coordination": 6.6, "bond_A": 2.147, "bader_charge_e": 2.67}, "O": {"coordination": 3.4, "bond_A": 2.145, "bader_charge_e": -1.35}, "C": {"coordination": 3.9, "bond_A": 2.198, "bader_charge_e": -1.96}}, "mean_anion_shifts_from_fluorite_A": {"tetragonal_along_a": 0.33, "polar_along_c": 0.247, "antipolar_along_c": 0.236}}, "gap_eV": {"r²SCAN+rVV10": 2.85, "HSE06": 3.65}}, "uniform_reversal": {"by the tetragonal structure": {"motion": "The threefold oxygens go back through their fluorite sites, and the same layers end polar.", "barrier_meV_per_formula_unit": {"r²SCAN+rVV10": 17.1, "r²SCAN": 17.7, "PBEsol": 17.4, "HSE06": 18.0}, "polarisation_uC_per_cm2": {"r²SCAN+rVV10": 46.1, "r²SCAN": 44.5, "PBEsol": 47.0, "LDA": 48.4}, "steepest_slope_as_a_field_there_and_back_MV_per_cm": {"r²SCAN+rVV10": [5.8, 5.7], "r²SCAN": [5.9, 5.9], "PBEsol": [5.8, 5.8], "LDA": [7.3, 7.3]}, "reversed_state's_energy_meV_per_formula_unit": {"r²SCAN+rVV10": -0.1, "r²SCAN": -0.1, "PBEsol": -0.1, "LDA": -0.1}, "r²SCAN+rVV10": {"tetragonal_minimum": "yes", "anions'_mean_travel_against_the_cations_A": 0.493, "effective_charge_of_an_anion_over_that_travel_e": -2.02, "images": {"charge_switched_uC_per_cm2": [0.0, 6.3, 12.8, 21.4, 27.4, 35.5, 46.3, 57.0, 65.1, 70.7, 79.5, 86.0, 92.2], "energy_meV_per_formula_unit": [0.0, 3.8, 11.6, 17.2, 15.2, 7.8, 2.3, 7.9, 15.2, 17.0, 11.5, 3.7, -0.1], "largest_force_left_eV_per_A": 0.04}}, "top": {"r²SCAN+rVV10": {"a_b_c_A": [5.221, 5.099, 5.107], "volume_per_cation_site_A3": 33.99, "by_element": {"Zr": {"coordination": 6.4, "bond_A": 2.143, "bader_charge_e": 2.67}, "O": {"coordination": 3.3, "bond_A": 2.142, "bader_charge_e": -1.35}, "C": {"coordination": 4.0, "bond_A": 2.178, "bader_charge_e": -1.95}}, "mean_anion_shifts_from_fluorite_A": {"tetragonal_along_a": 0.288, "polar_along_c": 0.126, "antipolar_along_c": 0.1}}, "gap_eV": {"r²SCAN+rVV10": 3.1, "HSE06": 3.92}}}, "with the layers changing roles": {"motion": "The spacer layers turn polar as the polar ones turn into spacers. Halfway is the Pbcn structure, or the tetragonal one where the antipolar shift vanishes.", "barrier_meV_per_formula_unit": {"r²SCAN+rVV10": 30.9, "r²SCAN": 30.0, "PBEsol": 30.1, "HSE06": 30.3}, "polarisation_uC_per_cm2": {"r²SCAN+rVV10": 47.8, "r²SCAN": 46.1, "PBEsol": 48.7, "LDA": 50.3}, "steepest_slope_as_a_field_there_and_back_MV_per_cm": {"r²SCAN+rVV10": [6.4, 5.3], "r²SCAN": [5.7, 5.2], "PBEsol": [6.5, 5.7], "LDA": [9.3, 6.3]}, "reversed_state's_energy_meV_per_formula_unit": {"r²SCAN+rVV10": 15.7, "r²SCAN": 14.8, "PBEsol": 14.8, "LDA": 17.3}, "antipolar_shift_near_halfway_A": {"r²SCAN+rVV10": 0.0, "r²SCAN": 0.0, "PBEsol": 0.0, "LDA": 0.0}, "r²SCAN+rVV10": {"anions'_mean_travel_against_the_cations_A": 0.516, "effective_charge_of_an_anion_over_that_travel_e": -2.0, "images": {"charge_switched_uC_per_cm2": [0.0, 4.0, 8.0, 12.1, 16.4, 21.1, 26.0, 31.4, 37.0, 46.3, 53.9, 60.1, 65.6, 70.6, 75.3, 79.6, 83.8, 87.8, 91.8, 95.7], "energy_meV_per_formula_unit": [0.0, 1.9, 6.2, 10.9, 14.9, 17.2, 16.5, 13.1, 8.4, 4.8, 10.2, 17.7, 24.9, 29.5, 30.9, 29.6, 26.0, 21.4, 17.5, 15.7], "largest_force_left_eV_per_A": 0.07}}, "top": {"r²SCAN+rVV10": {"a_b_c_A": [5.233, 5.102, 5.108], "volume_per_cation_site_A3": 34.09, "by_element": {"Zr": {"coordination": 6.4, "bond_A": 2.141, "bader_charge_e": 2.67}, "O": {"coordination": 3.3, "bond_A": 2.141, "bader_charge_e": -1.35}, "C": {"coordination": 4.0, "bond_A": 2.169, "bader_charge_e": -1.93}}, "mean_anion_shifts_from_fluorite_A": {"tetragonal_along_a": 0.3, "polar_along_c": -0.15, "antipolar_along_c": 0.128}}, "gap_eV": {"r²SCAN+rVV10": 2.89, "HSE06": 3.68}}}, "across the cation planes": {"motion": "The threefold oxygens go on through a plane of cations, by the Pbcm structure. That moves charge the opposite way to the other two routes.", "barrier_meV_per_formula_unit": {"r²SCAN+rVV10": 156.0, "r²SCAN": 167.2, "PBEsol": 157.7, "LDA": 156.2, "HSE06": 187.7}, "polarisation_uC_per_cm2": {"r²SCAN+rVV10": 74.0, "r²SCAN": 75.0, "PBEsol": 73.7, "LDA": 74.2}, "steepest_slope_as_a_field_there_and_back_MV_per_cm": {"r²SCAN+rVV10": [15.2, 15.2], "r²SCAN": [15.8, 15.8], "PBEsol": [15.6, 15.6], "LDA": [16.1, 16.1]}, "reversed_state's_energy_meV_per_formula_unit": {"r²SCAN+rVV10": 0.1, "r²SCAN": 0.1, "PBEsol": 0.1, "LDA": 0.1}, "r²SCAN+rVV10": {"anions'_mean_travel_against_the_cations_A": 0.763, "effective_charge_of_an_anion_over_that_travel_e": -2.09, "images": {"charge_switched_uC_per_cm2": [0.0, 9.2, 20.7, 34.8, 52.8, 74.0, 95.2, 113.3, 127.5, 138.9, 148.0], "energy_meV_per_formula_unit": [0.0, 9.3, 40.1, 85.7, 133.2, 155.7, 133.0, 85.1, 39.4, 9.1, 0.1], "largest_force_left_eV_per_A": 0.07}}, "top": {"r²SCAN+rVV10": {"a_b_c_A": [5.297, 5.034, 5.0], "volume_per_cation_site_A3": 33.33, "by_element": {"Zr": {"coordination": 6.1, "bond_A": 2.129, "bader_charge_e": 2.65}, "O": {"coordination": 3.1, "bond_A": 2.117, "bader_charge_e": -1.34}, "C": {"coordination": 2.2, "bond_A": 2.083, "bader_charge_e": -1.85}}, "mean_anion_shifts_from_fluorite_A": {"tetragonal_along_a": 0.358, "polar_along_c": 0.615, "antipolar_along_c": 0.615}}, "gap_eV": {"r²SCAN+rVV10": 1.98, "HSE06": 2.59}}}}, "easiest_uniform_route": {"r²SCAN+rVV10": "by the tetragonal structure", "r²SCAN": "by the tetragonal structure", "PBEsol": "by the tetragonal structure", "HSE06": "by the tetragonal structure"}, "lowest_free_path_found": {"search": "PET-MAD relaxed 14 paths, towards 3 reversed states. The one that was kept, by its r²SCAN+rVV10 top, began as the route by the tetragonal structure, taken as a moving front. It has 2 high summits in PET-MAD, of which r²SCAN+rVV10 refined 1.", "barrier_meV_per_formula_unit": {"r²SCAN+rVV10": 15.5, "r²SCAN": 16.5, "PBEsol": 15.4, "LDA": 9.8, "HSE06": 16.9}, "note": "Its rows of oxygen are in step at its top, as at a saddle of uniform reversal, though a single atom can lead the motion there.", "r²SCAN+rVV10": {"barrier_eV_per_cell": 0.5, "rows_of_oxygen_at_the_top": {"under a fifth of the way": 1, "on their way": 7, "over four fifths of the way": 0}}, "top": {"r²SCAN+rVV10": {"a_b_c_A": [5.218, 5.098, 5.106], "volume_per_cation_site_A3": 33.96, "by_element": {"Zr": {"coordination": 6.4, "bond_A": 2.145, "bader_charge_e": 2.67}, "O": {"coordination": 3.3, "bond_A": 2.144, "bader_charge_e": -1.35}, "C": {"coordination": 4.0, "bond_A": 2.17, "bader_charge_e": -1.93}}, "mean_anion_shifts_from_fluorite_A": {"tetragonal_along_a": 0.286, "polar_along_c": 0.124, "antipolar_along_c": 0.095}}, "gap_eV": {"r²SCAN+rVV10": 3.14, "HSE06": 3.96}}}, "changes": {"from": "ZrO2, stress-free", "the barrier to uniform reversal by the tetragonal structure, in meV per formula unit": {"r²SCAN+rVV10": -25.1, "r²SCAN": -23.1, "PBEsol": -24.1, "HSE06": -23.1, "methods_agree_on_the_sign": "yes"}, "the barrier to uniform reversal with the layers changing roles, in meV per formula unit": "Not compared, as the two cases' bands pass by different structures halfway.", "the barrier to uniform reversal across the cation planes, in meV per formula unit": {"r²SCAN+rVV10": 26.9, "r²SCAN": 24.8, "PBEsol": 22.9, "LDA": 25.5, "HSE06": 23.9, "methods_agree_on_the_sign": "yes"}, "the barrier on the lowest free path found, in meV per formula unit": {"r²SCAN+rVV10": -26.7, "r²SCAN": -24.3, "PBEsol": -26.2, "HSE06": -24.0, "methods_agree_on_the_sign": "yes"}, "the polarisation that reverses by the tetragonal structure, in μC/cm²": {"r²SCAN+rVV10": -7.6, "r²SCAN": -7.2, "PBEsol": -7.5, "LDA": -8.0, "methods_agree_on_the_sign": "yes"}, "the polarisation that reverses across the cation planes, in μC/cm²": {"r²SCAN+rVV10": 7.5, "r²SCAN": 7.2, "PBEsol": 7.5, "LDA": 8.1, "methods_agree_on_the_sign": "yes"}}, "r²SCAN+rVV10_structure_at_the_top_by_the_tetragonal_structure": {"cell_A": [[10.442, 0.0, 0.0], [0.0, 10.197, 0.0], [0.0, 0.0, 10.214]], "fractional_positions": {"Zr": "0.0087 0.0051 0.0007; 0.0096 0.0042 0.5078; 0.9875 0.2470 0.2531; 0.9924 0.2455 0.7551; 0.0092 0.5022 0.0066; 0.0129 0.5084 0.5073; 0.9943 0.7497 0.2582; 0.9956 0.7442 0.7592; 0.2363 0.0077 0.2518; 0.2423 0.0056 0.7584; 0.2706 0.2580 0.0165; 0.2516 0.2487 0.5036; 0.2547 0.5007 0.2508; 0.2454 0.4951 0.7612; 0.2570 0.7500 0.0126; 0.2569 0.7452 0.5067; 0.5065 0.0062 0.0050; 0.5059 0.9979 0.5118; 0.4841 0.2350 0.2676; 0.4875 0.2441 0.7520; 0.4917 0.5072 0.0038; 0.5070 0.5025 0.5053; 0.4962 0.7496 0.2619; 0.4894 0.7441 0.7563; 0.7412 0.0038 0.2584; 0.7423 0.0024 0.7572; 0.7587 0.2420 0.0023; 0.7531 0.2463 0.5060; 0.7570 0.5081 0.2689; 0.7408 0.5015 0.7629; 0.7553 0.7418 0.0086; 0.7572 0.7487 0.5128", "O": "0.1406 0.1383 0.1298; 0.1007 0.1389 0.3824; 0.1442 0.1320 0.6321; 0.1026 0.1276 0.8756; 0.0935 0.3879 0.1546; 0.1639 0.3965 0.4040; 0.0858 0.3881 0.6530; 0.1573 0.3860 0.9049; 0.1477 0.6341 0.1377; 0.1064 0.6443 0.3916; 0.1481 0.6320 0.6391; 0.1052 0.6326 0.8886; 0.0836 0.8931 0.1553; 0.1663 0.8963 0.4091; 0.0867 0.8899 0.6578; 0.1641 0.8910 0.9071; 0.3888 0.1086 0.1378; 0.3537 0.1148 0.3838; 0.3927 0.1116 0.6352; 0.3578 0.1230 0.8860; 0.4122 0.3516 0.4184; 0.3319 0.3549 0.6518; 0.4034 0.3760 0.8791; 0.3986 0.6375 0.1302; 0.3599 0.6130 0.3852; 0.3965 0.6119 0.6355; 0.3540 0.6212 0.8860; 0.3333 0.8634 0.1613; 0.4151 0.8537 0.4113; 0.3367 0.8589 0.6562; 0.4142 0.8647 0.9042; 0.6396 0.1478 0.1416; 0.6065 0.1221 0.3921; 0.6432 0.1319 0.6367; 0.6062 0.1385 0.8855; 0.6522 0.3760 0.3811; 0.5878 0.3870 0.6531; 0.6560 0.3960 0.9257; 0.6461 0.6071 0.1327; 0.6115 0.6285 0.3841; 0.6465 0.6289 0.6340; 0.6069 0.6422 0.8825; 0.5854 0.8919 0.1560; 0.6617 0.8829 0.4034; 0.5910 0.8851 0.6566; 0.6679 0.8972 0.9135; 0.8906 0.1133 0.1317; 0.8528 0.1237 0.3808; 0.8928 0.1174 0.6309; 0.8570 0.1132 0.8816; 0.8268 0.3583 0.1556; 0.9072 0.3711 0.4010; 0.8313 0.3573 0.6579; 0.9091 0.3581 0.9055; 0.8998 0.6138 0.1404; 0.8608 0.6234 0.3910; 0.8963 0.6138 0.6403; 0.8550 0.6116 0.8900; 0.8300 0.8526 0.1615; 0.9121 0.8670 0.4042; 0.8392 0.8599 0.6577; 0.9140 0.8538 0.9099", "C": "0.3860 0.3769 0.1437"}}, "run_times": ["tighter r²SCAN+rVV10 relaxations of the phases in our DFT code, 4 runs (95 atoms): 56 to 131 s each on 8 vCPUs (AMD EPYC 9755).", "one route's r²SCAN+rVV10 relaxations and elastic bands in our DFT code, with starts and steps from PET-MAD, 3 runs (95 atoms): 666 to 1,482 s each on 8 vCPUs (AMD EPYC 9755).", "a search for paths with PET-MAD, and its r²SCAN+rVV10 saddles in our DFT code, 2 runs (95 atoms): 949 to 1,255 s each on 16 vCPUs (Intel Xeon 6975P-C).", "r²SCAN+rVV10 single points in our DFT code, with a search for lower electronic states and Bader charges (95 atoms): 2,047 s on 8 vCPUs (Intel Xeon 6975P-C).", "the phases, bands and saddle relaxed again in r²SCAN, in our DFT code, with steps from PET-MAD (95 atoms): 1,679 s on 8 vCPUs (AMD EPYC 9755).", "tighter r²SCAN relaxations of the phases in our DFT code (95 atoms): 176 s on 8 vCPUs (AMD EPYC 9755).", "r²SCAN single points in our DFT code, with a search for lower electronic states (95 atoms): 594 s on 8 vCPUs (AMD EPYC 9755).", "the phases, bands and saddle relaxed again in PBEsol, in our DFT code, with steps from PET-MAD (95 atoms): 963 s on 8 vCPUs (AMD EPYC 9755).", "tighter PBEsol relaxations of the phases in our DFT code (95 atoms): 118 s on 8 vCPUs (AMD EPYC 9755).", "PBEsol single points in our DFT code, with a search for lower electronic states (95 atoms): 143 s on 8 vCPUs (AMD EPYC 9755).", "the phases, bands and saddle relaxed again in LDA, in our DFT code, with steps from PET-MAD (95 atoms): 1,418 s on 8 vCPUs (AMD EPYC 9755).", "tighter LDA relaxations of the phases in our DFT code (95 atoms): 133 s on 8 vCPUs (AMD EPYC 9755).", "LDA single points in our DFT code, with a search for lower electronic states (95 atoms): 140 s on 8 vCPUs (AMD EPYC 9755).", "HSE06 single points in our DFT code, with a search for lower electronic states (95 atoms): 56 s on one H100.", "r²SCAN+rVV10 single points in our DFT code, with a search for lower electronic states and Berry phases (95 atoms): 2,755 s on 8 vCPUs (AMD EPYC 9755).", "r²SCAN single points in our DFT code, with a search for lower electronic states and Berry phases (95 atoms): 1,945 s on 8 vCPUs (AMD EPYC 9755).", "PBEsol single points in our DFT code, with a search for lower electronic states and Berry phases (95 atoms): 554 s on 8 vCPUs (AMD EPYC 9755).", "LDA single points in our DFT code, with a search for lower electronic states and Berry phases (95 atoms): 446 s on 8 vCPUs (AMD EPYC 9755)."]}